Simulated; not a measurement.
{"material": "amorphous Ta₀.₆Ti₀.₄O₂.₃ on monolayer MoTe₂", "family": "amorphous insulators on monolayer channels", "design": {"channel": "MoTe2", "host": "Ta", "guest": "Ti", "share": 0.4, "nitrogen": 0}, "what": "one periodic stack of amorphous Ta₀.₆Ti₀.₄O₂.₃ and monolayer MoTe₂, with two interfaces", "formula": "Mo12Ta24Ti16H8O96Te24", "method": "A stack is periodic, with one perfect trigonal prismatic sheet of 12 formula units between the two faces of a film of the insulator. The film was melted and quenched alone by the learned potential PET-MAD, with every mass set to 25 u, and four hydrogens on each face, which extra anions balance (two H₂O in an oxide). Restraints kept it within 21 Å, the anions apart, and each hydrogen on an anion near its face. That potential, with D3's dispersion, laid the sheet on the film and set the stack's height. Then r²SCAN+rVV10 relaxed its atoms for up to about eight steps at Γ, and r²SCAN at one other k-point lined up the sheet and the film's middle by the potentials at their atoms. The insulator's edges are medians over 6 cells of the glass alone, which PET-MAD quenched and r²SCAN relaxed. They are from PBE0 with 1/ε∞ of exact exchange, in one snapshot of PET-MAD's zero-point and 300 K vibrations. The sheet is cut from the 2H crystal, as r²SCAN+rVV10 relaxes that. Its edges are the free sheet's in HSE06, each moved as spin–orbit coupling moves r²SCAN's. The code is our DFT code, but for the crystal, the spin–orbit shifts and the glass's ε∞, which are VASP's.", "check_against_measurements": {"summary": "This method failed its check, against 20 barriers for holes by photoemission on MoS₂ and WS₂ of one or more layers. A change of insulator was 1.31 eV off (root mean square), where 0.5 was allowed and predicting no change gives 1.28. The values were 1.0 eV off, and the worst, one each of TiO₂ and ZnO, 2.5 eV. Three changes of channel on silica were 0.95 eV off, against 0.57. Six conduction edges by internal photoemission were from 0.4 eV too low to 1.4 eV too high. These figures are from before hydrogen was tethered to the anions in the melt. The channel's gap, which the barrier for electrons subtracts, is unchecked, as are the density, the permittivity and the bonds.", "properties": {}}, "caveats": ["The barriers rest on the dipoles of the film's faces, which the potential and the assumed amount of hydrogen set, and the standard errors leave that out. The potential feels no long-range field, and nothing keeps a film unpolarised. So a stack's barriers are for the film's middle, between faces whose own can differ by 2 eV. An insulator that is grown on a sheet may meet it quite differently, and its screening of the sheet's gap isn't included.", "A stack has a gap if r²SCAN gives it over 0.3 eV at its one k-point. The others are averaged in, and the mean is unsound if they are the majority.", "By our own rule, a cell is partly crystallised if its cations' strongest Bragg peak is over half a perfect crystal's. Glassy ones have 0.15 to 0.4 of it, and some lie between.", "The hybrid's gaps of these glasses can miss those of real films by about 2 eV either way. Silica's is 9.9 eV against a measured 8.9 (Afanas'ev and Stesmans, 2000).", "The quick quench leaves defects in some films, such as molecules of water, or silicon with under four anions."], "this_stack": {"electron_barrier_ev": 0.265, "hole_barrier_ev": 3.664, "r2scan_gap_at_one_k_point_ev": 0.919}, "mean_of_all_stacks": {"electron_barrier_ev": 0.236, "hole_barrier_ev": 3.693, "percent_with_a_gap": 93.75}, "partly_crystallised": false, "strongest_bragg_peak_of_the_cations": 0.194, "closest_pair_across_without_hydrogen": {"atoms": "Te–O", "angstrom": 2.98}, "hydrogens_on_no_anion": 0, "oxygens_with_two_or_more_hydrogens": 0, "quench_ps": 14.7, "structure_from_learned_potential": {"lattice_angstrom": [[12.271, 0.0, 0.0], [-6.135, 10.627, 0.0], [0.0, 0.0, 25.086]], "sites_fractional": [["Mo", 0.1711, 0.6735, 0.0776], ["Te", 0.8373, 0.341, 0.0052], ["Te", 0.8362, 0.339, 0.1484], ["Mo", 0.336, 0.0073, 0.0772], ["Te", 0.0057, 0.6733, 0.0069], ["Te", 0.0038, 0.6736, 0.1492], ["Mo", 0.1705, 0.1737, 0.077], ["Te", 0.8375, 0.8419, 0.0071], ["Te", 0.8369, 0.841, 0.1487], ["Mo", 0.3377, 0.5072, 0.0769], ["Te", 0.0041, 0.1737, 0.0052], ["Te", 0.0042, 0.1736, 0.1487], ["Mo", 0.5038, 0.8407, 0.0766], ["Te", 0.1709, 0.5071, 0.0055], ["Te", 0.1705, 0.5062, 0.1487], ["Mo", 0.5043, 0.3414, 0.0774], ["Te", 0.1701, 0.0068, 0.0051], ["Te", 0.1703, 0.0077, 0.1491], ["Mo", 0.6697, 0.6734, 0.0772], ["Te", 0.338, 0.3403, 0.0052], ["Te", 0.3369, 0.3404, 0.1487], ["Mo", 0.8368, 0.0088, 0.0773], ["Te", 0.5039, 0.6733, 0.0051], ["Te", 0.5041, 0.6748, 0.1488], ["Mo", 0.6704, 0.1737, 0.0765], ["Te", 0.3362, 0.8401, 0.0055], ["Te", 0.3373, 0.8413, 0.1482], ["Mo", 0.8371, 0.5071, 0.0775], ["Te", 0.5031, 0.1735, 0.0061], ["Te", 0.5042, 0.1739, 0.1485], ["Mo", 0.0049, 0.841, 0.0776], ["Te", 0.6707, 0.5068, 0.0056], ["Te", 0.6707, 0.508, 0.1491], ["Mo", 0.0039, 0.3401, 0.0769], ["Te", 0.6704, 0.007, 0.0046], ["Te", 0.6694, 0.0079, 0.1478], ["O", 0.3061, 0.9207, 0.3947], ["O", 0.8381, 0.964, 0.6706], ["O", 0.0079, 0.9662, 0.8812], ["O", 0.27, 0.6565, 0.8585], ["O", 0.9511, 0.8162, 0.8064], ["O", 0.5905, 0.1042, 0.4016], ["O", 0.7404, 0.938, 0.2541], ["Ti", 0.1298, 0.2756, 0.6211], ["Ta", 0.5975, 0.5935, 0.4627], ["O", 0.7389, 0.277, 0.3043], ["Ta", 0.9177, 0.3311, 0.3085], ["O", 0.2964, 0.6578, 0.6461], ["Ti", 0.9535, 0.6908, 0.7604], ["O", 0.7264, 0.6926, 0.6294], ["Ta", 0.1375, 0.8669, 0.4099], ["O", 0.5544, 0.0774, 0.7346], ["O", 0.407, 0.4068, 0.3637], ["O", 0.494, 0.8634, 0.3542], ["O", 0.5317, 0.4225, 0.4502], ["O", 0.5715, 0.0161, 0.6333], ["Ta", 0.3267, 0.7966, 0.5286], ["O", 0.1569, 0.5469, 0.7526], ["Ta", 0.901, 0.1052, 0.7227], ["O", 0.4364, 0.1632, 0.793], ["O", 0.0905, 0.7026, 0.7955], ["O", 0.2125, 0.38, 0.5622], ["Ti", 0.8651, 0.0386, 0.2981], ["O", 0.0812, 0.3883, 0.3407], ["Ti", 0.2942, 0.5349, 0.5903], ["O", 0.6437, 0.7291, 0.4147], ["O", 0.0295, 0.6925, 0.4124], ["O", 0.5965, 0.8279, 0.6655], ["Ta", 0.6366, 0.1838, 0.6623], ["Ta", 0.7239, 0.779, 0.6951], ["O", 0.2162, 0.1956, 0.6291], ["O", 0.3774, 0.7301, 0.7364], ["O", 0.0738, 0.9316, 0.3631], ["O", 0.0316, 0.0172, 0.5438], ["Ta", 0.0963, 0.0206, 0.8144], ["O", 0.8675, 0.471, 0.4951], ["O", 0.2613, 0.6143, 0.5306], ["O", 0.9956, 0.019, 0.2891], ["O", 0.1917, 0.8133, 0.55], ["O", 0.8344, 0.1613, 0.7795], ["O", 0.3061, 0.5846, 0.3729], ["O", 0.5945, 0.9133, 0.4553], ["O", 0.0354, 0.2304, 0.6917], ["Ti", 0.685, 0.1557, 0.7864], ["Ta", 0.6434, 0.8692, 0.8241], ["O", 0.4279, 0.9711, 0.4972], ["O", 0.506, 0.1716, 0.6], ["Ta", 0.8569, 0.8007, 0.8699], ["O", 0.8678, 0.2802, 0.3844], ["Ti", 0.7155, 0.8961, 0.4234], ["O", 0.2064, 0.3661, 0.4187], ["O", 0.3439, 0.8869, 0.7962], ["O", 0.6946, 0.6526, 0.8322], ["O", 0.6927, 0.2651, 0.8385], ["O", 0.7396, 0.2989, 0.7305], ["O", 0.6122, 0.0005, 0.8281], ["O", 0.7334, 0.5171, 0.6755], ["Ti", 0.8689, 0.5592, 0.4363], ["O", 0.3636, 0.5011, 0.7525], ["O", 0.4208, 0.563, 0.4677], ["Ti", 0.7039, 0.9831, 0.6323], ["O", 0.2891, 0.0737, 0.5709], ["Ta", 0.9133, 0.0698, 0.5294], ["O", 0.9972, 0.6623, 0.6929], ["Ti", 0.1082, 0.1066, 0.3471], ["O", 0.7442, 0.9564, 0.3533], ["Ti", 0.4823, 0.1352, 0.5226], ["O", 0.3221, 0.1042, 0.6928], ["O", 0.7356, 0.8904, 0.7628], ["Ta", 0.2773, 0.5662, 0.4457], ["Ta", 0.0252, 0.3058, 0.4199], ["O", 0.0002, 0.0608, 0.7704], ["O", 0.4616, 0.3836, 0.6267], ["O", 0.0007, 0.1462, 0.3785], ["Ti", 0.5971, 0.8505, 0.298], ["O", 0.6491, 0.2411, 0.5143], ["O", 0.4564, 0.5836, 0.6012], ["O", 0.3454, 0.9027, 0.6869], ["Ta", 0.8937, 0.6756, 0.6415], ["O", 0.4895, 0.8621, 0.2498], ["O", 0.7543, 0.9857, 0.5642], ["O", 0.3372, 0.7519, 0.4514], ["O", 0.0117, 0.8284, 0.606], ["Ta", 0.6761, 0.4139, 0.7325], ["O", 0.9084, 0.1992, 0.2708], ["Ti", 0.5806, 0.5452, 0.597], ["Ta", 0.473, 0.9351, 0.4141], ["O", 0.2145, 0.4362, 0.6554], ["Ta", 0.2463, 0.709, 0.7913], ["Ta", 0.3797, 0.2082, 0.6332], ["O", 0.1249, 0.921, 0.478], ["Ta", 0.4203, 0.2785, 0.4068], ["O", 0.7757, 0.433, 0.3911], ["Ti", 0.6845, 0.2672, 0.3716], ["O", 0.5469, 0.4149, 0.7782], ["O", 0.5292, 0.2598, 0.363], ["O", 0.773, 0.1279, 0.6776], ["O", 0.194, 0.2561, 0.3087], ["O", 0.5492, 0.2742, 0.6865], ["O", 0.237, 0.1706, 0.8365], ["Ta", 0.5005, 0.5512, 0.7969], ["O", 0.4159, 0.1875, 0.4729], ["Ta", 0.269, 0.4182, 0.3396], ["O", 0.7433, 0.8732, 0.8804], ["O", 0.7589, 0.3025, 0.6153], ["Ti", 0.4207, 0.8215, 0.6632], ["O", 0.9565, 0.2085, 0.482], ["O", 0.3282, 0.5081, 0.2721], ["O", 0.9784, 0.4824, 0.2679], ["O", 0.4308, 0.8268, 0.5844], ["Ta", 0.7575, 0.3976, 0.5536], ["Ta", 0.3618, 0.0184, 0.7483], ["O", 0.9774, 0.1838, 0.5881], ["O", 0.1896, 0.9679, 0.7742], ["O", 0.254, 0.1557, 0.3902], ["O", 0.5659, 0.6937, 0.2947], ["Ta", 0.1312, 0.9387, 0.5537], ["O", 0.6395, 0.4446, 0.5597], ["O", 0.8468, 0.9562, 0.468], ["Ti", 0.2747, 0.5558, 0.71], ["O", 0.8694, 0.7649, 0.711], ["O", 0.7718, 0.6217, 0.452], ["O", 0.8139, 0.5429, 0.7779], ["O", 0.6262, 0.6366, 0.5332], ["O", 0.0905, 0.4717, 0.4482], ["O", 0.4146, 0.4323, 0.8497], ["O", 0.6068, 0.6415, 0.732], ["O", 0.8693, 0.6961, 0.9132], ["O", 0.8811, 0.5602, 0.592], ["Ti", 0.4141, 0.2785, 0.8328], ["O", 0.4979, 0.2764, 0.8906], ["O", 0.5054, 0.7047, 0.8268], ["H", 0.4831, 0.624, 0.2843], ["H", 0.324, 0.4588, 0.2414], ["H", 0.0644, 0.5494, 0.2709], ["H", 0.4114, 0.8446, 0.2662], ["H", 0.7291, 0.6009, 0.8188], ["H", 0.7722, 0.341, 0.8444], ["H", 0.5631, 0.2554, 0.8823], ["H", 0.3445, 0.6513, 0.8662]]}, "structure_after_r2scan": {"lattice_angstrom": [[12.271, 0.0, 0.0], [-6.135, 10.627, 0.0], [0.0, 0.0, 25.086]], "sites_fractional": [["Mo", 0.1778, 0.65, 0.0676], ["Te", 0.8474, 0.3218, 0.9967], ["Te", 0.8474, 0.3216, 0.1371], ["Mo", 0.3478, 0.9912, 0.0679], ["Te", 0.0176, 0.6534, 0.9945], ["Te", 0.0146, 0.6551, 0.1395], ["Mo", 0.1758, 0.1499, 0.0673], ["Te", 0.8479, 0.8228, 0.9988], ["Te", 0.8476, 0.8214, 0.1358], ["Mo", 0.3476, 0.4917, 0.0674], ["Te", 0.0153, 0.1558, 0.9938], ["Te", 0.0129, 0.1537, 0.1398], ["Mo", 0.5182, 0.8211, 0.0671], ["Te", 0.1811, 0.4873, 0.9948], ["Te", 0.1798, 0.4862, 0.1397], ["Mo", 0.5167, 0.3205, 0.0677], ["Te", 0.1841, 0.9892, 0.9946], ["Te", 0.1801, 0.987, 0.1398], ["Mo", 0.6747, 0.6486, 0.0663], ["Te", 0.3466, 0.3208, 0.9974], ["Te", 0.3461, 0.3207, 0.1378], ["Mo", 0.8474, 0.9945, 0.0663], ["Te", 0.5122, 0.6538, 0.994], ["Te", 0.5149, 0.655, 0.1398], ["Mo", 0.6769, 0.1516, 0.0672], ["Te", 0.3476, 0.8212, 0.9972], ["Te", 0.3475, 0.8201, 0.1375], ["Mo", 0.8478, 0.4928, 0.0669], ["Te", 0.5136, 0.1536, 0.9956], ["Te", 0.5144, 0.1544, 0.1404], ["Mo", 0.0205, 0.8209, 0.0662], ["Te", 0.6787, 0.4847, 0.9944], ["Te", 0.6807, 0.4884, 0.1395], ["Mo", 0.0176, 0.3203, 0.067], ["Te", 0.6791, 0.9893, 0.9943], ["Te", 0.681, 0.9894, 0.1389], ["O", 0.3068, 0.9266, 0.3974], ["O", 0.8346, 0.9686, 0.6725], ["O", 0.0146, 0.9582, 0.8852], ["O", 0.261, 0.6608, 0.8637], ["O", 0.9369, 0.8191, 0.8079], ["O", 0.5896, 0.1105, 0.4067], ["O", 0.7418, 0.9294, 0.2523], ["Ti", 0.125, 0.2814, 0.6244], ["Ta", 0.5979, 0.6024, 0.4644], ["O", 0.7388, 0.2792, 0.3089], ["Ta", 0.917, 0.3326, 0.3102], ["O", 0.2924, 0.6637, 0.6486], ["Ti", 0.9493, 0.6967, 0.7649], ["O", 0.7228, 0.6958, 0.6317], ["Ta", 0.1381, 0.8722, 0.4134], ["O", 0.5488, 0.0807, 0.7372], ["O", 0.4062, 0.413, 0.3658], ["O", 0.4964, 0.8746, 0.3546], ["O", 0.5343, 0.4324, 0.4525], ["O", 0.5654, 0.02, 0.6367], ["Ta", 0.3279, 0.8046, 0.5308], ["O", 0.1554, 0.5506, 0.7576], ["Ta", 0.8952, 0.1067, 0.726], ["O", 0.4312, 0.1656, 0.7951], ["O", 0.0877, 0.7091, 0.799], ["O", 0.2106, 0.3849, 0.565], ["Ti", 0.8621, 0.0357, 0.2951], ["O", 0.08, 0.3882, 0.3451], ["Ti", 0.2895, 0.5405, 0.5925], ["O", 0.6467, 0.7345, 0.4139], ["O", 0.0301, 0.6979, 0.4162], ["O", 0.5922, 0.8307, 0.6676], ["Ta", 0.6339, 0.1895, 0.6651], ["Ta", 0.7211, 0.7835, 0.6977], ["O", 0.2157, 0.207, 0.6342], ["O", 0.3715, 0.7354, 0.7392], ["O", 0.0721, 0.9356, 0.3676], ["O", 0.0243, 0.018, 0.5465], ["Ta", 0.09, 0.0207, 0.8175], ["O", 0.8719, 0.4803, 0.499], ["O", 0.2604, 0.6206, 0.5323], ["O", 0.9987, 0.0241, 0.2938], ["O", 0.1938, 0.8211, 0.5533], ["O", 0.8265, 0.1648, 0.7812], ["O", 0.3049, 0.5915, 0.375], ["O", 0.5937, 0.9146, 0.456], ["O", 0.0291, 0.2326, 0.695], ["Ti", 0.6772, 0.1579, 0.7898], ["Ta", 0.6421, 0.8753, 0.8261], ["O", 0.4309, 0.9782, 0.4998], ["O", 0.5021, 0.1756, 0.6004], ["Ta", 0.856, 0.7954, 0.8769], ["O", 0.8696, 0.2847, 0.3875], ["Ti", 0.7146, 0.9019, 0.4221], ["O", 0.2098, 0.3773, 0.4229], ["O", 0.3407, 0.8907, 0.7988], ["O", 0.6793, 0.6447, 0.8428], ["O", 0.6858, 0.2736, 0.8396], ["O", 0.7339, 0.301, 0.7321], ["O", 0.6091, 0.0059, 0.8317], ["O", 0.7305, 0.5205, 0.6791], ["Ti", 0.8697, 0.5668, 0.4402], ["O", 0.3673, 0.5104, 0.7509], ["O", 0.423, 0.5723, 0.4699], ["Ti", 0.6989, 0.9874, 0.6346], ["O", 0.2794, 0.079, 0.576], ["Ta", 0.9079, 0.0727, 0.5315], ["O", 0.9956, 0.6696, 0.6968], ["Ti", 0.1084, 0.1113, 0.3513], ["O", 0.7444, 0.9658, 0.3515], ["Ti", 0.4895, 0.1445, 0.5236], ["O", 0.3196, 0.1082, 0.6946], ["O", 0.7306, 0.8967, 0.7632], ["Ta", 0.2758, 0.5707, 0.4478], ["Ta", 0.025, 0.3109, 0.4235], ["O", 0.9922, 0.0643, 0.7752], ["O", 0.4621, 0.3891, 0.6264], ["O", 0.0104, 0.1538, 0.3879], ["Ti", 0.5947, 0.8623, 0.2952], ["O", 0.6556, 0.2487, 0.5157], ["O", 0.452, 0.5885, 0.6044], ["O", 0.3396, 0.9056, 0.6896], ["Ta", 0.8908, 0.6784, 0.6452], ["O", 0.5078, 0.9052, 0.2491], ["O", 0.7484, 0.9904, 0.566], ["O", 0.3392, 0.7595, 0.4538], ["O", 0.0064, 0.8287, 0.6078], ["Ta", 0.6746, 0.4188, 0.7368], ["O", 0.9066, 0.2, 0.2733], ["Ti", 0.5776, 0.5513, 0.5982], ["Ta", 0.4715, 0.9388, 0.4156], ["O", 0.2026, 0.4435, 0.6569], ["Ta", 0.2421, 0.7122, 0.7962], ["Ta", 0.3772, 0.2133, 0.6354], ["O", 0.1269, 0.929, 0.481], ["Ta", 0.4219, 0.2871, 0.409], ["O", 0.7763, 0.4384, 0.3959], ["Ti", 0.685, 0.2724, 0.3757], ["O", 0.5419, 0.4178, 0.781], ["O", 0.5306, 0.2674, 0.3658], ["O", 0.7675, 0.1304, 0.6799], ["O", 0.193, 0.2608, 0.3133], ["O", 0.5459, 0.2792, 0.688], ["O", 0.2307, 0.1714, 0.8381], ["Ta", 0.4974, 0.5566, 0.8001], ["O", 0.4196, 0.199, 0.4768], ["Ta", 0.2673, 0.4245, 0.3416], ["O", 0.7453, 0.8771, 0.8792], ["O", 0.7555, 0.3042, 0.6172], ["Ti", 0.4176, 0.8265, 0.6658], ["O", 0.9528, 0.214, 0.4858], ["O", 0.3162, 0.5073, 0.2728], ["O", 0.9776, 0.4782, 0.2679], ["O", 0.43, 0.8309, 0.5871], ["Ta", 0.7593, 0.4058, 0.5565], ["Ta", 0.3551, 0.0203, 0.7509], ["O", 0.9743, 0.1873, 0.5904], ["O", 0.1818, 0.9676, 0.7754], ["O", 0.2579, 0.1601, 0.3931], ["O", 0.5432, 0.7006, 0.2925], ["Ta", 0.1267, 0.9422, 0.5568], ["O", 0.6419, 0.4529, 0.5609], ["O", 0.8417, 0.9612, 0.4692], ["Ti", 0.2713, 0.5623, 0.7128], ["O", 0.868, 0.772, 0.7125], ["O", 0.774, 0.6307, 0.4566], ["O", 0.8132, 0.5448, 0.78], ["O", 0.624, 0.645, 0.5353], ["O", 0.0904, 0.4782, 0.4518], ["O", 0.4013, 0.4327, 0.8491], ["O", 0.6112, 0.6464, 0.7366], ["O", 0.8694, 0.6715, 0.9041], ["O", 0.8821, 0.5612, 0.5971], ["Ti", 0.4073, 0.2821, 0.8339], ["O", 0.4951, 0.2863, 0.8909], ["O", 0.5032, 0.7107, 0.8271], ["H", 0.4608, 0.632, 0.2807], ["H", 0.3067, 0.4598, 0.2407], ["H", 0.0586, 0.5527, 0.2645], ["H", 0.4317, 0.9041, 0.2593], ["H", 0.7008, 0.5784, 0.8446], ["H", 0.7661, 0.3328, 0.8552], ["H", 0.5594, 0.2639, 0.8822], ["H", 0.3324, 0.6601, 0.8794]]}, "definitions": "The barrier for holes is the channel's valence edge less the insulator's, and that for electrons is the insulator's conduction edge less the channel's. By our own rule, the glass's valence edge passes over one filled level for every 20 anions, which in oxides usually puts it 0.2 to 0.7 eV under the highest, and with nitrogen can put it further. Its conduction edge passes over up to as many empty levels that are spread over fewer than ten atoms.", "run_times": ["r²SCAN and HSE06 on the channel in our DFT code, 2 runs (3 to 12 atoms): 17 to 235 s each on 16 vCPUs (AMD EPYC, Intel Xeon).", "melt, quench and vibrations of the glass with PET-MAD, 6 runs (99 atoms): 1,526 to 2,087 s each on 4 vCPUs (AMD EPYC).", "r²SCAN relaxation of the glass in our DFT code, 6 runs (99 atoms): 142 to 1,364 s each on 16 vCPUs (AMD EPYC, Intel Xeon).", "levels of the glass in our DFT code, once with HSE06 and twice with dielectric-dependent PBE0, 6 runs (99 atoms): 264 to 452 s each on 16 vCPUs (AMD EPYC, Intel Xeon).", "melt and quench of the film with PET-MAD, 16 runs (144 atoms): 1,067 to 2,737 s each on 4 vCPUs (AMD EPYC, Intel Xeon).", "relaxation of the sheet on the film with PET-MAD and D3, 16 runs (180 atoms): 475 to 878 s each on 4 vCPUs (AMD EPYC).", "r²SCAN+rVV10 relaxation of the stack in our DFT code, 16 runs (180 atoms): 129 to 225 s each on 16 vCPUs (AMD EPYC, Intel Xeon)."]}